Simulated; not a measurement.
{"formula": "LiS2", "space_group": "P2_1/c", "property": "effective masses", "method": {"name": "r²SCAN without spin–orbit coupling or phonons, as the bare bands' conductivity masses, averaged over each edge's carriers at 300 K", "program": "The DFT code and BoltzTraP2 26.3.1", "known_error": "In our tests against HSE06 with spin–orbit coupling, r²SCAN's mean masses were 8% off for the electrons of 12 semiconductors and 13% off for the holes of nine, which were mostly too light."}, "notes": ["A carrier's mass is the harmonic mean over directions.", "The distance to the next band is the least at one k-point, among the states within 0.1 eV of the edge.", "Coordinates of k are in the reciprocal axes of the conventional cell.", "The remaining notes are on the crystal's structure and ground state.", "The gap in r²SCAN is typically 20 to 30% too narrow, by our tests."], "caution": "The crystal's structure or ground state is in some doubt; see the notes after the results.", "values": {"electron_mass_mₑ": 0.82, "electron_masses_by_direction_mₑ": {"at 11° from the normal to the bc plane": 0.39, "at 11° from c": 1.5, "along b": 2.3}, "electron_density_of_states_mass_mₑ": 1.0, "effective_density_of_conduction_states_at_300_K_per_cm3": 2.7e+19, "conduction_bottom_at": "zone-boundary point k = (0.5, 0, 0)", "distance_to_the_next_conduction_band_eV": 0.07, "hole_mass_mₑ": 1.5, "hole_masses_by_direction_mₑ": {"at 4° from [10−1]": 1.0, "along b": 1.2, "at 19° from [101]": 4.2}, "hole_density_of_states_mass_mₑ": 2.0, "effective_density_of_valence_states_at_300_K_per_cm3": 7.2e+19, "valence_top_at": "zone-boundary point k = (0.5, 0, 0)", "distance_to_the_next_valence_band_eV": 0.18}, "structure": {"cell": {"a": 5.215, "b": 10.963, "c": 7.871, "beta": 94.73}, "sites": [["Li", "4e", 0.2328, 0.2217, 0.129], ["Li", "4e", 0.2631, 0.5822, 0.1462], ["S", "4e", 0.1871, 0.5969, 0.7137], ["S", "4e", 0.2034, 0.1041, 0.8471], ["S", "4e", 0.245, 0.0607, 0.3525], ["S", "4e", 0.2675, 0.7383, 0.8846]], "relaxed_in": "r²SCAN", "starting_structure": "a calculated one from the Open Quantum Materials Database"}, "ground_state": {"method": "r²SCAN", "program": "dft", "energy_above_hull_meV_per_atom": 39, "magnetic_order": "none"}, "notes_on_the_results": {"notes": ["The remaining notes are on the crystal's structure and ground state.", "Learned potentials relaxed some other structures of this formula and put them higher, and DFT didn't calculate them, so one may still be lower."]}, "run_times": {"this_property": ["r²SCAN single point with band energies, 6 runs (24 atoms, 24 k-points): from 14 s (bands at 44 k-points) to 45 s (bands at 320 k-points) on 16 vCPUs (Intel Xeon), summing to 2.3 min.", "r²SCAN single point with band energies (24 atoms, 24 k-points, bands at 1 k-point): 14 s on 4 vCPUs (Intel Xeon).", "BoltzTraP2, band interpolation and Boltzmann transport (24 atoms, 10 bands, 667 irreducible k-points): 27 s on 4 vCPUs (AMD EPYC).", "Together these used 40 vCPU-minutes."]}}